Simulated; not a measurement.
{"formula": "Y3Ga5ZrO14", "space_group": "P321", "property": "electronic permittivity and Born charges", "method": {"name": "HSE06 perturbation theory, with the ions held, on the structure from r²SCAN", "program": "dft", "known_error": "In our tests of HSE06 on 19 crystals without moments, the electronic permittivity was typically 2% from the measured one, and at worst 35% too low."}, "notes": ["The indices and the reflectance, at normal incidence, hold well below the gap and above the vibrations, and the polarisability is by Clausius and Mossotti's relation. A single permittivity is a mean over directions, and the single index and the reflectance follow from the mean electronic permittivity. The principal indices are listed lowest first, and the birefringence is their spread.", "Tensors have x along a and y in the plane of a and b, and a Born tensor is that of the atom at its site's listed position, with a row for each direction of the field. An element's sites are numbered in the structure's order.", "The remaining notes are on the crystal's structure and ground state.", "The gap in r²SCAN is typically 20 to 30% too narrow, by our tests."], "caution": "Some of these results are doubtful; see the notes after them.", "values": {"electronic_permittivity": 3.62, "refractive_index": 1.9, "principal_refractive_indices": [1.885, 1.885, 1.939], "birefringence": 0.054, "reflectance_below_the_gap": 0.097, "electronic_polarisability_Å3_per_formula_unit": 31.6, "electronic_permittivity_tensor": [[3.55, 0, 0], [0, 3.55, 0], [0, 0, 3.76]], "born_charges_e": [{"site": "Y", "mean": 3.83, "tensor": [[4.21, 0, 0], [0, 3.65, -0.12], [0, -0.07, 3.63]]}, {"site": "Ga1", "mean": 2.7, "tensor": [[2.59, -0.07, 0], [0.07, 2.59, 0], [0, 0, 2.91]]}, {"site": "Ga2", "mean": 3.07, "tensor": [[3.21, 0, 0], [0, 2.67, 0.24], [0, -0.1, 3.34]]}, {"site": "Zr", "mean": 4.72, "tensor": [[4.38, 0, 0], [0, 4.38, 0], [0, 0, 5.4]]}, {"site": "O1", "mean": -2.07, "tensor": [[-1.99, 0.07, 0], [-0.07, -1.99, 0], [0, 0, -2.22]]}, {"site": "O2", "mean": -2.3, "tensor": [[-1.96, 0.21, 0.42], [0.26, -2.45, 0.36], [0.36, 0.34, -2.51]]}, {"site": "O3", "mean": -2.14, "tensor": [[-2.32, 0.19, 0.07], [0.09, -2.0, -0.4], [0.02, -0.4, -2.11]]}]}, "structure": {"cell": {"a": 8.015, "c": 5.097}, "sites": [["Y", "3e", 0.4256, 0, 0], ["Ga", "2d", "1/3", "2/3", 0.4641], ["Ga", "3f", 0.7533, 0, 0.5], ["Zr", "1a", 0, 0, 0], ["O", "2d", "1/3", "2/3", 0.8182], ["O", "6g", 0.072, 0.2333, 0.7507], ["O", "6g", 0.1338, 0.6718, 0.2873]], "relaxed_in": "r²SCAN", "starting_structure": "a guess, made by putting other elements into another crystal's structure, and relaxing or resizing it with learned potentials"}, "ground_state": {"method": "r²SCAN", "program": "dft", "energy_above_hull_meV_per_atom": 80, "magnetic_order": "none"}, "notes_on_the_results": {"notes": ["The structure's stability wasn't tested in HSE06. In r²SCAN a vibration at Γ is imaginary, at 46i cm⁻¹."]}, "run_times": {"this_property": ["HSE06 single point (23 atoms, 9 k-points): 14 s on 16 vCPUs (Intel Xeon).", "HSE06 DFPT permittivity and Born charges with their ground state (23 atoms, 9 k-points, further k-points of its own for the field's response): 75 s on 16 vCPUs (Intel Xeon).", "Together these used 24 vCPU-minutes."]}}